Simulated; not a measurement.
{"formula": "Gd2S3", "space_group": "Pnma", "property": "magnetic ground state among collinear orders", "method": {"name": "r²SCAN", "program": "dft", "known_error": "On compounds whose moments are Gd's in our tests, it told rightly whether a magnet has a net moment or is an antiferromagnet in 74 of 88, and gave a net moment to 14 of the 68 antiferromagnets. Its competing phases and elements may have used one too. Put on one zero, their energies agreed within 0.13 meV per atom in nine of ten, but about one magnetic run in fifty ended in another state."}, "notes": ["The moments are spins alone, and a site's is that within a sphere whose radius is about 0.4 of its atom's shortest bond.", "A label such as Gd1 counts that element's sites, in the structure's order."], "caution": "Some of these results are doubtful; see the notes after them.", "structure": {"cell": {"a": 7.373, "b": 3.939, "c": 15.319}, "sites": [["Gd", "4c", 0.1412, 0.25, 0.2048], ["Gd", "4c", 0.2657, 0.25, 0.9572], ["S", "4c", 0.0107, 0.25, 0.3922], ["S", "4c", 0.1504, 0.25, 0.7813], ["S", "4c", 0.3754, 0.25, 0.5677]], "relaxed_in": "r²SCAN", "starting_structure": "a measured one from the Crystallography Open Database"}, "values": {"magnetic_order": "antiferromagnetic", "kind_of_order_is_decided_in_this_method": true, "net_moment_μB_per_formula_unit": 0.0, "site_moments_μB": {"Gd1": [6.98, -6.98], "Gd2": [6.97, -6.97]}, "list_of_orders": [{"order": "the ground state's order (spins opposed in all of the Gd1–Gd2 pairs at 3.90 Å, none at 5.40 Å, all at 5.54 Å, all of the Gd1–Gd1 pairs at 5.57 Å and all at 6.90 Å)", "energy_meV_per_magnetic_atom": -4.0}, {"order": "spins opposed in 3/4 of the Gd1–Gd2 pairs at 3.90 Å, 1/4 at 5.40 Å, 3/4 at 5.54 Å, all of the Gd1–Gd1 pairs at 5.57 Å and all at 6.90 Å", "energy_meV_per_magnetic_atom": -3.4}, {"order": "spins opposed in half of the Gd1–Gd2 pairs at 3.90 Å, half at 5.40 Å, half at 5.54 Å, all of the Gd1–Gd1 pairs at 5.57 Å and none at 6.90 Å", "energy_meV_per_magnetic_atom": -3.2}, {"order": "parallel spins", "energy_meV_per_magnetic_atom": 0}]}, "measured": ["The measured magnetic order is antiferromagnetic, by neutron diffraction, at low temperature (quoted by the paper “Successive weak-ferromagnetic transitions in α-Sm₂S₃”).", "A real order can be non-collinear, or repeat over a longer distance than any of the few arrangements that are calculated."], "ground_state": {"method": "r²SCAN", "program": "dft", "energy_above_hull_meV_per_atom": 0}, "notes_on_the_results": {"notes": ["By their coarse meshes of k-points, the list's energies can be several meV off.", "Spins are opposed in all of the Gd1–Gd2 pairs at 3.90 Å and in half of the Gd1–Gd1 pairs at 3.94 Å. The spins form (001) layers 1.3 to 2.5 Å apart, two up and two down. The pairs that S bridges at over 140° are Gd–S–Gd at 5.54 Å (155°) and 5.57 Å (157°), all opposed; and Gd–S–Gd at 5.87 Å (160°), all parallel.", "This is the lowest state found from 52 collinear starts. The list's distances and energies, per Gd, are from rougher runs with fewer k-points, on the structure relaxed from parallel spins. With the full k-points, and relaxed only where that promised a gain, this state lies 4.0 meV per Gd below parallel spins. Relaxing this order promised next to no gain, so its structure is the one to which the parallel start relaxed. The list leaves out further states, from −3.2 up.", "At its size, the gap in r²SCAN is typically 20 to 40% too narrow, by our tests, and can be under half the real one."]}}